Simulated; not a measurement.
{"formula": "Cs2Na3TlO4", "space_group": "P2_1/c", "property": "surface energy and band edges", "of": {"face": "(0 1 1)", "termination": "O, with Na at 0.53 Å beneath it as cut"}, "method": {"name": "r²SCAN on a slab, with HSE06 for the band edges that are marked so", "program": "dft", "known_error": "In our tests on ten faces, ionisation energies were on average 0.4 eV off in HSE06 and 0.8 in r²SCAN, and up to 1.1 and 1.7 too low (MgO), and seven faces' affinities 0.3 and 0.4 eV off on average, and up to 0.9 and 1.2; the surface energy is untested."}, "notes": ["The band edges are the crystal's own, and leave out the face's states in the gap.", "The cut isn't flat, but goes round some atoms.", "The cut breaks 16.1 Cs–O (2.97 to 3.45 Å) and 4.0 Na–O (2.26 to 2.31 Å) bonds per nm², for the two new faces together.", "The slab is bare and stoichiometric. A learned potential (PET-OMat) chose its cut and starting positions, from which r²SCAN relaxed it, with its middle held. A reconstruction may have been missed.", "The remaining notes are on the crystal's structure and ground state.", "The gap in r²SCAN is typically 20 to 30% too narrow, by our tests."], "caution": "Some of these results are doubtful; see the notes after them.", "structure": {"cell": {"a": 6.409, "b": 10.152, "c": 12.618, "beta": 111.15}, "sites": [["Cs", "4e", 0.216, 0.23, 0.1085], ["Cs", "4e", 0.2182, 0.002, 0.8641], ["Na", "4e", 0.1143, 0.7436, 0.198], ["Na", "4e", 0.1373, 0.0073, 0.4315], ["Na", "4e", 0.4089, 0.5254, 0.7945], ["Tl", "4e", 0.4022, 0.7199, 0.0631], ["O", "4e", 0.2357, 0.5586, 0.123], ["O", "4e", 0.2479, 0.1772, 0.3456], ["O", "4e", 0.2753, 0.5985, 0.6085], ["O", "4e", 0.2744, 0.6902, 0.8805]], "relaxed_in": "r²SCAN", "starting_structure": "a calculated one from the Materials Project", "slab": {"atoms": 120, "thickness_A": 23.1, "surface_cell": {"a": 6.41, "b": 15.65, "gamma": 96.8}}}, "values": {"surface_energy_J_per_m2": 0.41, "ionisation_energy_eV": 3.36, "electron_affinity_eV": 1.33, "ionisation_energy_hse06_eV": 3.97, "electron_affinity_hse06_eV": 1.04, "gap_at_face_eV": 1.75, "filled_surface_states_above_valence_top_eV": 0.29, "tensile_surface_stress_averaged_over_directions_N_per_m": 0.1, "outer_atoms_move_out_from_slab_middle_A": {"O": -0.51}}, "ground_state": {"method": "r²SCAN", "program": "dft", "energy_above_hull_meV_per_atom": 0, "magnetic_order": "none"}, "notes_on_the_results": {"notes": ["Relaxing moves Cs atoms by up to 1.4 Å, so the values are of a face that has rearranged, and may no longer end as it was cut.", "The values leave out spin–orbit coupling, which takes the crystal's gap from 2.04 to 2.04 eV, and can move both band edges."]}, "run_times": {"this_property": ["The learned potential PET-OMat, first guess at the structure, which DFT may not use (40 atoms): 11 s on 4 vCPUs (AMD EPYC).", "The learned potential PET-OMat, screening and relaxations of candidate slabs, 4 runs: from 99 s (at most 128 atoms, 1 face) to 9.2 min (at most 128 atoms, 13 faces) on 16 vCPUs, summing to 19 min.", "r²SCAN relaxation in a fixed cell, 6 runs (cell with vacuum): from 57 s (80 atoms, 4 k-points, 4 steps) to 3.4 min (120 atoms, 6 k-points, 6 steps) on 16 vCPUs (Intel Xeon), summing to 12 min.", "r²SCAN single point, 11 runs: from 15 s (40 atoms, 20 k-points) to 2.2 min (120 atoms, 8 k-points, cell with vacuum) on 16 vCPUs (Intel Xeon), summing to 9.7 min.", "r²SCAN single point (40 atoms, 4 k-points, cell with vacuum): 63 s on 4 vCPUs (Intel Xeon).", "r²SCAN single point with band energies, 4 runs: from 17 s (40 atoms, 16 k-points, bands at 1 k-point) to 4.0 min (120 atoms, 8 k-points, bands at 17 k-points, cell with vacuum) on 16 vCPUs (Intel Xeon), summing to 10 min.", "r²SCAN single point with band energies (40 atoms, 12 k-points, bands at 1 k-point): 14 s on 4 vCPUs (AMD EPYC).", "HSE06 single point with band energies (40 atoms, 12 k-points, bands at 1 k-point): 59 s on 32 vCPUs (Intel Xeon).", "HSE06 single point, 3 runs (cell with vacuum): from 71 s (40 atoms, 4 k-points) to 2.6 min (80 atoms, 2 k-points) on 16 vCPUs (Intel Xeon), summing to 6.0 min.", "Together these used 16 vCPU-hours.", "These runs were for 3 cuts of its faces together."]}}